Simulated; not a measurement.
{"formula": "ZnFeIrO6", "space_group": "P-31c", "property": "infrared spectrum", "method": {"name": "PBEsol+U (U = 3.5 eV on Fe and 2.5 eV on Ir), from the harmonic vibrations at Γ and the Born charges", "program": "dft", "known_error": "In our tests of r²SCAN on 200 measured infrared and Raman lines of 41 crystals, half of the frequencies were within 1.6% and nine in ten within 7%, soft ones worst, but no intensity was compared with a measurement; none of those tests was on a magnet or was in PBEsol+U."}, "notes": ["By symmetry, the optical modes are 3A1g + 8Eg, seen in Raman spectra alone; 5A2u + 9Eu, seen in infrared spectra alone; and 4A1u + 5A2g, seen in neither.", "Only a few kinds of bond are examined in naming a mode's motion, so it may also stretch others.", "The magnetic order has less symmetry than the atoms, and the modes are averaged over its domains, so any splitting that it causes is left out.", "The lines are at their harmonic, transverse frequencies. Stability away from Γ wasn't calculated. Intensities are areas, averaged over directions and for a mole of the formula as it's written. A relative one has the largest as 100, and is null where symmetry forbids the line. Brackets give the direction of the field that is absorbed. Only the main shares of the kinetic energy are given.", "The values leave out spin–orbit coupling.", "The remaining notes are on the crystal's structure and ground state.", "The magnetic orders were compared without spin–orbit coupling, which is strong on Ir, and can change which is lowest.", "r²SCAN+U can choose the wrong magnetic order, or give one to a crystal that really has none."], "caution": "The crystal's structure or ground state is in some doubt; see the notes after the results.", "structure": {"cell": {"a": 5.008, "c": 8.799}, "sites": [["Zn", "2b", 0, 0, 0], ["Fe", "2c", "1/3", "2/3", 0.25], ["Ir", "2d", "2/3", "1/3", 0.25], ["O", "12i", 0.0035, 0.3527, 0.6318]], "relaxed_in": "r²SCAN+U (U = 2.5 eV on Fe)", "starting_structure": "a calculated one from the Alexandria database"}, "values": {"infrared_active_lines": 14, "strongest_line_cm-1": null}, "ground_state": {"method": "r²SCAN+U", "program": "dft", "energy_above_hull_meV_per_atom": 120, "magnetic_order": "antiferromagnetic", "kind_of_order_is_decided_in_this_method": false}, "notes_on_the_results": {"notes": ["In r²SCAN+U the gap is under 0.3 eV, so the crystal was relaxed again in PBEsol+U, with a U of 3.5 eV on Fe and 2.5 eV on Ir. These results are for that crystal, and the structure that is given is the one from which it began. The new cell is 1.2% smaller, and its gap on the k-mesh is 0.07 eV. In PBEsol+U the gap is only 0.06 eV, under our limit of 0.1 eV, below which the response to a field may not be converged. So the spectrum's numbers are only as calculated, and none but the number of lines counts as a value.", "The Born charges, as means over directions and each element's atoms, are 2.78 for Zn, 4.62 for Fe, 7.47 for Ir and −2.48 for O. A line's dipole needn't follow from the mean Born charges, since their principal values run from 0.25 to 6.80 for Fe, from 4.60 to 8.90 for Ir and from −4.92 to −0.74 for O.", "The remaining notes are on the crystal's structure and ground state.", "The magnetic order is undecided, since the states that were compared may fill their orbitals differently.", "In its magnetic order, a distortion strains the crystal by up to 1.7% and shifts atoms by up to 0.08 Å, which is averaged out in the structure that is given.", "The ground state's band edges weren't searched for again with spin–orbit coupling, so its gap with that may be too wide.", "The crystal has moments on Ir, which has no U, and in our tests on such compounds so narrow a gap in r²SCAN+U was typically a seventh of HSE06's."]}, "run_times": {"this_property": ["PBEsol+U single point, 6 runs (36 atoms, 24 k-points, spin-polarised): 19 to 37 s each on 4 vCPUs (AMD EPYC), summing to 2.5 min.", "PBEsol+U single point, 2 runs (36 atoms, spin-polarised): 30 s (224 k-points) and 34 s (128 k-points) on 16 vCPUs (AMD EPYC).", "PBEsol+U search for the lowest filling of the orbitals (36 atoms, 12 k-points, spin-polarised, light settings): 2.2 min on 4 vCPUs (AMD EPYC).", "PBEsol+U relaxation (36 atoms, 54 k-points, spin-polarised, 7 steps): 39 s on 16 vCPUs (AMD EPYC).", "PBEsol+U single point with band energies, 3 runs (36 atoms, 224 k-points, spin-polarised): from 35 s (bands at 56 k-points) to 1.9 min (bands at 200 k-points) on 16 vCPUs (AMD EPYC), summing to 3.2 min.", "PBEsol+U DFPT Γ-point phonons, permittivity and Born charges with their ground state (36 atoms, 108 k-points, further k-points of its own for the field's response, spin-polarised): 13 min on 16 vCPUs (AMD EPYC).", "Together these used 5.2 vCPU-hours."]}}